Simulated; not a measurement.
{"material": "amorphous Hf₆₆Al₂₃Mg₁₁ oxide", "nominal_atomic_percent": {"Al": 8.29, "Hf": 23.78, "Mg": 3.96, "O": 63.96}, "how_its_cells_were_made": "The learned potential PET-MAD-S 1.6 cooled 6 melts of about 98 atoms (starting temperature 4000 to 4500 K) at 89 to 99 K/ps, with its pressure corrected to DFT's, to 45% of their starting temperature, and then to 300 K in a few ps. VASP, in r²SCAN+rVV10 without spin, then relaxed each glass's atoms and volume at 0 K. Springs kept the hot anions from pairing. So fast a quench leaves more disorder than a real glass has, and the composition may really crystallise or unmix.", "cell": "Number 2 of 6. One cell's values scatter about the glass's.", "atoms_in_the_cell": {"Al": 8, "Hf": 23, "Mg": 4, "O": 62}, "structure": {"method": "A learned potential's quench, last relaxed in r²SCAN+rVV10 by our DFT code.", "cubic_cell_side_angstrom": 10.313, "positions_angstrom": {"Al": [[0.22, 9.34, 3.02], [0.45, 1.99, 2.16], [4.89, 5.46, 4.45], [1.98, 6.83, 4.19], [9.38, 0.08, 5.84], [1.11, 8.67, 7.43], [8.22, 7.9, 7.45], [6.07, 5.59, 1.42]], "Hf": [[7.29, 2.81, 4.27], [8.13, 7.66, 4.1], [7.21, 5.14, 8.42], [7.91, 0.01, 2.15], [1.89, 3.23, 9.6], [9.6, 2.96, 7.69], [4.72, 3.0, 6.39], [2.64, 5.73, 7.35], [0.33, 6.18, 9.7], [10.13, 4.85, 2.4], [2.93, 9.94, 4.7], [5.14, 7.73, 6.55], [6.93, 0.26, 8.17], [3.0, 5.68, 1.49], [5.21, 8.05, 9.77], [3.38, 0.16, 7.98], [1.73, 2.49, 5.05], [9.68, 5.29, 5.49], [3.15, 0.48, 1.43], [5.3, 8.11, 2.95], [4.98, 2.91, 9.99], [7.96, 2.56, 0.47], [8.23, 7.68, 0.43]], "Mg": [[6.27, 0.18, 5.22], [1.69, 8.74, 0.05], [9.97, 0.07, 9.18], [4.29, 2.76, 3.22]], "O": [[6.44, 1.54, 9.68], [6.84, 9.35, 3.61], [7.29, 1.95, 2.4], [2.65, 1.29, 3.52], [1.39, 6.05, 5.67], [8.53, 3.71, 9.24], [3.43, 3.67, 4.82], [2.05, 6.93, 0.35], [0.82, 4.62, 8.43], [3.69, 6.8, 3.61], [5.08, 9.33, 8.08], [6.06, 7.0, 4.65], [4.09, 6.97, 8.37], [1.56, 8.54, 4.04], [6.48, 4.01, 0.63], [3.07, 3.79, 7.57], [0.34, 3.52, 6.07], [0.87, 3.2, 3.38], [7.08, 6.75, 2.36], [6.64, 6.82, 7.44], [1.18, 4.62, 0.69], [4.97, 4.75, 2.71], [9.04, 8.56, 2.17], [9.81, 0.68, 2.77], [2.64, 8.96, 6.58], [4.73, 9.22, 5.18], [0.74, 0.74, 5.56], [8.83, 6.56, 8.68], [8.69, 6.96, 5.95], [8.62, 0.61, 0.3], [4.1, 6.05, 6.0], [1.31, 7.1, 8.12], [4.51, 1.99, 1.44], [10.06, 8.32, 10.04], [9.56, 3.09, 1.46], [5.47, 1.86, 4.51], [6.47, 8.96, 1.09], [3.61, 4.36, 0.06], [8.72, 1.09, 7.65], [9.71, 6.42, 3.73], [1.43, 9.69, 1.7], [9.26, 5.96, 0.93], [8.36, 4.41, 6.82], [1.58, 9.86, 8.69], [3.96, 9.57, 2.82], [9.38, 9.19, 4.52], [1.6, 5.68, 2.93], [3.45, 1.76, 9.21], [3.71, 9.44, 10.27], [7.44, 8.75, 9.05], [4.66, 6.93, 1.2], [8.12, 1.3, 5.16], [6.0, 4.21, 5.25], [3.2, 1.29, 6.24], [7.22, 9.22, 6.49], [5.67, 3.85, 8.16], [9.73, 9.1, 7.22], [0.51, 1.97, 8.91], [5.67, 1.29, 7.03], [6.59, 6.39, 10.1], [1.74, 1.95, 0.97], [8.74, 4.2, 3.97]]}}, "density": {"method": "The volume that VASP's r²SCAN+rVV10 gave after the learned potential's quench.", "known_error": "It was 4% from the measured density (root mean square) in 45 oxide glasses and dense films.", "g_per_cm3": 8.19}, "thermal_conductivity": {"method": "Calculated by the harmonic theory of Allen and Feldman, in r²SCAN+rVV10 without spin, by our plane-wave PAW DFT code. That relaxed the cell's atoms again at its volume, to 0.003 eV/Å, and found its force constants by perturbation theory, at 500 eV and Γ. They were interpolated to 4×4×4 wavevectors, with the long-ranged forces of the Born charges. A mode's diffusivity sums its couplings to the others by the heat flux, and we gave that sum's delta function a Gaussian's standard deviation of 1.3 meV, which is four spacings of the lower half of the modes. The modes have Bose–Einstein statistics, and the structure is frozen at every temperature. Anharmonicity, the long free paths of sound waves, any electrons' heat and a film's interfaces are left out.", "known_error": "It usually reads low, and it failed its check on films. For about 55 bulk oxide glasses at room temperature, it gave a median 0.8 of the measured value, and 0.65 to 1.1 for eight in ten. About a quarter of those were measured as diffusivities, which we multiplied by our own heat capacities. For 19 oxide and nitride films the median was 0.8 too, but that range was 0.5 to 1.6, and it predicted the changes between one laboratory's films no better than assuming none. In–Zn and In–Ga–Zn oxides read 0.45 to 0.75, and no oxide of Hf or Zr could be checked. Other temperatures are nearly unchecked, and the cold values can be much lower still, as Si₃N₄'s was at 100 K.", "at_300_k_w_per_m_k": 0.936, "along_x_y_and_z_at_300_k_w_per_m_k": [0.972, 0.91, 0.925], "by_temperature_w_per_m_k": {"100 K": 0.426, "150 K": 0.61, "200 K": 0.753, "250 K": 0.859, "300 K": 0.936, "400 K": 1.03, "500 K": 1.09, "600 K": 1.12}}, "dielectric_response": {"method": "Perturbation theory in r²SCAN+rVV10 by our DFT code, on a shifted 2×2×2 mesh, with the ions' part from the harmonic modes at Γ. One soft mode can dominate that part in a cell.", "known_error": "These weren't themselves checked against measurements. In 356 oxide cells both constants were a median 2% above those of a method in VASP, whose static constant erred by about 25% against measured oxides. That one was 1.6 to 1.8 times too high for five of nine films with much La or Zr, and only 0.4 to 0.6 of the four highest measured constants, those of Nb₂O₅, SrTa₂O₆, LaLuO₃ and a bismuth borate.", "electronic_dielectric_constant": 4.11, "static_dielectric_constant": 22.0, "mean_born_charges_e": {"Al": 3.12, "Hf": 4.96, "Mg": 2.15, "O": -2.38}}, "run_times": ["r²SCAN+rVV10 relaxation, perturbation theory with a field and Allen–Feldman sums in our DFT code (97 atoms): 683 s on 16 vCPUs (AMD EPYC)."]}